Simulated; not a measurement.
{"formula": "LaNi2Zn10", "space_group": "Fmmm", "property": "electric field gradients and quadrupole couplings", "method": {"name": "r²SCAN", "program": "our DFT code", "known_error": "In our tests on 74 crystals, 83 quadrupole couplings of various elements lay typically 10% from the measured ones, and within 25% four times in five, though small ones can be far off."}, "notes": ["The gradients are for atoms at rest. Vzz is the tensor's principal value of largest size. A coupling is the size of eQVzz/h, for the isotope's tabulated quadrupole moment Q (Stone, IAEA, INDC(NDS)-0833, 2021). A site's number counts its element's sites in the structure's order.", "The gradient at Ni is less sure than the known error says. In our repeats of gradients over 0.3 × 10²¹ V/m² that passed our other checks, our DFT code's and VASP's sizes differed by over a quarter at 17 of 48 sites of Ni and 12 of 44 of Ir, against 4% of all others."], "caution": "Some of these results are doubtful; see the notes after them.", "structure": {"cell": {"a": 4.97, "b": 12.435, "c": 12.675}, "sites": [["La", "4a", 0, 0, 0], ["Ni", "8d", 0.25, 0, 0.25], ["Zn", "8e", 0.25, 0.25, 0], ["Zn", "16m", 0, 0.1093, 0.381], ["Zn", "16m", 0, 0.1684, 0.1823]], "relaxed_in": "r²SCAN", "starting_structure": "a calculated one from the Alexandria database"}, "values": {"sites": {"La": {"Vzz_1e21_V_per_m2": -9.42, "asymmetry": 0.83, "Vzz_axis": "along c", "isotope": "139La", "quadrupole_coupling_size_MHz": 46.9, "highest_NQR_line_MHz": 9.31}, "Ni": {"Vzz_1e21_V_per_m2": -2.1, "asymmetry": 0.63, "isotope": "61Ni", "quadrupole_coupling_size_MHz": 8.24, "highest_NQR_line_MHz": 4.39}, "Zn1": {"Vzz_1e21_V_per_m2": -2.14, "asymmetry": 0.73, "isotope": "67Zn", "quadrupole_coupling_size_MHz": 6.32, "highest_NQR_line_MHz": 1.75}, "Zn2": {"Vzz_1e21_V_per_m2": 3.44, "asymmetry": 0.78, "isotope": "67Zn", "quadrupole_coupling_size_MHz": 10.2, "highest_NQR_line_MHz": 2.78}, "Zn3": {"Vzz_1e21_V_per_m2": -2.27, "asymmetry": 0.83, "isotope": "67Zn", "quadrupole_coupling_size_MHz": 6.7, "highest_NQR_line_MHz": 1.82}}}, "ground_state": {"method": "r²SCAN", "program": "our DFT code", "energy_above_hull_meV_per_atom": 69, "magnetic_order": "none"}, "notes_on_the_results": {"notes": ["At Ni, Zn1, Zn2 and Zn3, a coarser mesh of k-points may change the gradient by up to a quarter, or by 0.04 × 10²¹ V/m² where it is small.", "Where the asymmetry is near 1, Vzz's sign and axis say little."]}, "run_times": {"this_property": ["Our DFT code, r²SCAN single point with electric field gradients, 2 runs (13 atoms): 16 s (500 k-points) and 18 s (1,029 k-points) on 16 vCPUs (AMD EPYC)."]}}